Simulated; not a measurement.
{"formula": "WCr2Si6", "space_group": "C222", "property": "relaxed structure and formation energy", "method": {"name": "r²SCAN", "program": "dft", "known_error": "On alloys and other crystals with few anions or none in our tests, it missed measured formation enthalpies by 0.05 eV per atom and volumes by 1.5% on average. Its competing phases and elements may have used any of our builds. Put on one zero, their energies agreed within 0.13 meV per atom in nine of ten, but about one magnetic run in fifty ended in another state."}, "notes": ["A learned potential took the relaxation's first steps, and DFT finished it. No distortion of lower symmetry was looked for, except any that an order of spins or orbitals brings, so the crystal may be unstable against one.", "The values with spin–orbit coupling rest on a further run, with no atom moved. All the others leave it out.", "The hull is built from a list of measured and predicted phases of these elements, in the same method. Most of those were relaxed by a learned potential and then loosely by DFT, which in a few left the potential's cell as it was.", "In our tests the cohesive energies of 22 transition metals missed by 0.4 eV per atom on average, and a compound carries its elements' errors in proportion.", "A label such as Si1 counts that element's sites, in the structure's order.", "The formation energy is relative to bcc W, antiferromagnetic bcc Cr and diamond Si.", "Our list of phases has no other structure of this formula, so none was compared.", "r²SCAN puts the magnetic metals Cr, Fe and Co too low in energy beside many of their compounds, so one that has been made can seem unstable, most of all where that element is among its competing phases. In our tests, the formation energies of CoSb, Co₂P, Zr₂Co, HfCo₂, FeGe, FeSi and Cr₃Si lay about 0.1 to 0.2 eV per atom above measured ones, but those of Pt's alloys with Cr or Fe (CrPt₃, FePt, FePt₃ and Fe₃Pt) lay about as far below.", "In an intermetallic compound, boride, carbide or silicide of a transition metal, the gap in r²SCAN can be too wide as well as too narrow."], "caution": "Some of these results are doubtful; see the notes after them.", "structure": {"cell": {"a": 4.473, "b": 7.699, "c": 6.407}, "sites": [["W", "2a", 0, 0, 0], ["Cr", "4k", 0.25, 0.25, 0.6647], ["Si", "4g", 0, 0.3333, 0], ["Si", "8l", 0.2432, 0.4154, 0.3398]], "relaxed_in": "r²SCAN", "before_relaxation": {"source": "a calculated one from the Alexandria database", "space_group": "C222", "cell": {"a": 4.513, "b": 7.764, "c": 6.451}, "sites": [["W", "2a", 0, 0, 0], ["Cr", "4k", 0.25, 0.25, 0.6647], ["Si", "4g", 0, 0.3333, 0], ["Si", "8l", 0.2434, 0.4153, 0.3398]]}}, "values": {"formation_energy_eV_per_atom": -0.226, "energy_above_hull_meV_per_atom": 57, "cohesive_energy_eV_per_atom": 5.0, "band_gap_eV": 0.39, "gap_is_direct": false, "least_direct_gap_eV": 0.66, "density_g_per_cm3": 6.87, "volume_Å3_per_atom": 12.26, "magnetic_order": "none", "formation_energy_with_spin_orbit_eV_per_atom": -0.218, "band_gap_with_spin_orbit_eV": 0.39, "least_direct_gap_with_spin_orbit_eV": 0.66, "dimensions_of_bonding": 3, "is_polar": false, "nearest_neighbours_Å": {"Si–Si": 2.43, "Cr–Si": 2.44, "W–Si": 2.55}, "neighbours": {"W": "10 Si (4 at 2.55, 2 at 2.57 and 4 at 2.58 Å) and 4 Cr at 3.09 Å", "Cr": "10 Si at 2.44 to 2.60 Å, 2 Cr at 3.08 Å and 2 W at 3.09 Å", "Si1": "2 Cr at 2.51 Å, 5 Si (2 at 2.51, 1 at 2.57 and 2 at 2.58 Å) and 3 W (1 at 2.57 and 2 at 2.58 Å)", "Si2": "5 Si at 2.43 to 2.64 Å, 4 Cr at 2.44 to 2.60 Å and 1 W at 2.55 Å"}, "lowest_mixture_of_other_formulas": [{"formula": "CrSi2", "space_group": "I4/mmm", "share_of_atoms": 0.667, "formation_energy_eV_per_atom": -0.267, "structure_is_from": "the Materials Project"}, {"formula": "WSi2", "space_group": "I4/mmm", "share_of_atoms": 0.333, "formation_energy_eV_per_atom": -0.312, "structure_is_from": "the Materials Project"}], "energy_above_that_mixture_meV_per_atom": 57}, "notes_on_the_results": {"notes": ["With a gap as narrow as this crystal's, r²SCAN can put the wrong valley lowest, as it does in Ge.", "The CrSi₂ in the mixture lies 21 meV per atom below a measured form, which is in space group P6_422 (COD 1532201).", "No lower state came from starting with parallel or opposed spins.", "The band gap is indirect, from the zone-boundary point k = (0.5, 0.5, 0.5) to the zone-boundary point k = (0, 1, 0). The least direct gap lies at the zone-boundary point k = (0.5, 0.5, 0.5). Here k is in the reciprocal axes of the conventional cell."]}, "run_times": {"relaxation_and_ground_state": ["The learned potential PET-OMat, first guess at the structure, which DFT may not use (9 atoms): 10 s on 4 vCPUs (AMD EPYC).", "r²SCAN single point, 7 runs (9 atoms): from 7 s (96 k-points, light settings) to 20 s (288 k-points, spin-polarised, light settings) on 4 vCPUs (AMD EPYC), summing to 91 s.", "r²SCAN single point, 4 runs (spin-polarised, light settings): from 10 s (9 atoms, 288 k-points) to 15 s (18 atoms, 144 k-points) on 16 vCPUs (AMD EPYC), summing to 54 s.", "r²SCAN relaxation (9 atoms, 180 k-points, 6 steps): 21 s on 4 vCPUs (AMD EPYC).", "r²SCAN relaxation, 2 runs (9 atoms, 288 k-points, spin-polarised): 28 s (9 steps) and 29 s (8 steps) on 16 vCPUs (AMD EPYC).", "r²SCAN single point with band energies, 3 runs (9 atoms, 192 k-points): from 14 s (bands at 20 k-points) to 25 s (bands at 189 k-points) on 4 vCPUs (AMD EPYC), summing to 53 s.", "r²SCAN+SOC single point with band energies (9 atoms, 96 k-points, bands at 10 k-points): 21 s on 4 vCPUs (AMD EPYC).", "Together these used 43 vCPU-minutes."]}}